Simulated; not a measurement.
{"formula": "CaScPd", "space_group": "P4/nmm", "property": "optical response and colour of a metal", "method": {"name": "r²SCAN", "program": "dft", "known_error": "In our tests on 21 metals, its reflectance near 633 nm missed the measured one by 4 percentage points in the median, but by 19 to 28 in copper, TiN and AuAl₂, and in an earlier test by 38 in VN."}, "notes": ["The spectrum is that of independent particles, without local fields or spin–orbit coupling. The free electrons' damping isn't calculated, but taken as 0.1 eV. The transitions between bands are smeared by 0.1 eV, and their lifetimes, which would smooth peaks and dips, are left out.", "A reflectance is a flat surface's at normal incidence, and the colour is that of its mirror reflection in daylight. They and ε are means over polarisations. The film is free-standing and has that mean ε, and the sunlight is AM1.5G. The sphere is far smaller than the wavelength, and a value for a range is a mean over photon energy.", "The lowest plasmon is taken as the first energy at which ε₁ rises through zero with an ε₂ under 2, or under 5 if that zero is sharp. The strongest peak of energy loss can lie far higher. Over 8 eV ε₁ often grazes zero, so the plasmon can be many eV wide, and another zero could have counted. Its energy hasn't been tested against measurement."], "values": {"unscreened_plasma_energy_of_free_electrons_eV": 3.22, "least_unscreened_plasma_energy_over_polarisations_eV": 2.71, "polarisation_of_plasmon_and_onset": "across c", "lowest_plasmon_eV": 10.47, "interband_onset_eV": null, "reflectance_percent": {"450 nm": 40, "550 nm": 54, "633 nm": 60, "650 nm": 61}, "permittivity_at_633_nm": {"ε1": -7.0, "ε2": 13}, "interband_ε2": {"0.5 eV": 34, "0.75 eV": 27, "1 eV": 21, "1.25 eV": 24, "1.5 eV": 22, "2 eV": 12, "3 eV": 6.2, "5 eV": 7.1}, "plasmonic_quality_−ε1/ε2_at_633_nm": 0.56, "colour_CIELAB": {"L*": 78, "a*": 4, "b*": 16, "C*": 16}, "sunlight_absorbed_by_an_opaque_piece_percent": 46, "daylight_through_a_10_nm_film_percent": 44, "width_of_hyperbolic_range_eV": 0.0, "absorption_of_a_small_sphere_in_water_um2_per_um3": {"400 to 700 nm": 30, "700 to 1350 nm": 6.1}, "mean_interband_ε2_from_800_to_2500_nm": 25}, "structure": {"origin_choice": 2, "cell": {"a": 4.479, "c": 7.505}, "sites": [["Ca", "2c", 0.25, 0.25, 0.3655], ["Sc", "2a", 0.75, 0.25, 0], ["Pd", "2c", 0.25, 0.25, 0.7924]], "relaxed_in": "r²SCAN", "starting_structure": "a calculated one from the Alexandria database"}, "ground_state": {"method": "r²SCAN", "program": "dft", "energy_above_hull_meV_per_atom": 40, "magnetic_order": "none"}, "notes_on_the_results": {"notes": ["The free electrons' plasma energy is 3.22 eV (3.5 across c and 2.7 along c). The plasmon is given for light polarised across c, where the crystal conducts best. That polarisation's ε₁ first rises through zero at 2.54 eV, but with an ε₂ of 6.2 that is too damped to count as a plasmon. The lowest zero that is sharp, or has little loss, is the plasmon at 10.47 eV.", "Up to 8 eV, the mean ε₂ of the transitions between bands has a local peak of 7.5 at 4.4 eV. For light polarised across c, the ε₂ of the transitions between bands is already over 1 at 0.3 eV, the lowest energy that is looked at, so no onset is given. A clear window, in which it stays under 1 just above the plasmon, is looked for only where the plasmon lies under 5 eV.", "At 633 nm, depending on the polarisation, it reflects 62% across c and 57% along c, a contrast of 4 points by the unrounded values.", "Between 0.5 and 5 eV, a small sphere of it in water absorbs with its most prominent peak at 2.36 eV, where its cross-section for each volume is 40 μm² per μm³ and ε is −2.8 + 5.3i. By 5 eV that cross-section has risen further, to 71. The sphere's plasmon needs ε₁ near −3.5 and a small ε₂.", "From 0.82 eV to 1.62 eV, ε₁ is negative for one polarisation and positive for another, and that is the widest of several such stretches. But to count as hyperbolic it has to be larger in size than ε₂ in both, and no such range is 0.05 eV wide. Within that stretch it comes nearest at 0.92 eV, where ε is −8.0 + 28i across c and 5.7 + 15i along c."]}, "run_times": {"this_property": ["r²SCAN single point with independent-particle optics (6 atoms, 384 k-points, 192-point k-mesh for the optics, 113 bands, k·p interpolation between the k-points): 49 s on 4 vCPUs (AMD EPYC)."]}}